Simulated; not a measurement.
{"formula": "CaRhIn", "space_group": "Pnma", "property": "electric field gradients and quadrupole couplings", "method": {"name": "r²SCAN", "program": "dft", "known_error": "In our tests on 74 crystals, 83 quadrupole couplings of various elements lay typically 10% from the measured ones, and within 25% four times in five, though small ones can be far off."}, "notes": ["The gradients are for atoms at rest. Vzz is the tensor's principal value of largest size. A coupling is the size of eQVzz/h, for the isotope's tabulated quadrupole moment Q (Stone, IAEA, INDC(NDS)-0833, 2021).", "Spin–orbit coupling is left out, which can move the gradients at and beside In. In our tests it moved some heavy elements' by next to nothing, and Bi's in Bi₂Se₃ by over half.", "The remaining notes are on the crystal's structure and ground state.", "A crystal with this formula and space group has been made, but this one began from another, predicted structure, and needn't have the same arrangement of atoms."], "caution": "Some of these results are doubtful; see the notes after them.", "structure": {"cell": {"a": 7.304, "b": 4.339, "c": 8.254}, "sites": [["Ca", "4c", 0.0246, 0.25, 0.1766], ["Rh", "4c", 0.2786, 0.25, 0.8773], ["In", "4c", 0.1507, 0.25, 0.5669]], "relaxed_in": "r²SCAN", "starting_structure": "a calculated one from the Open Quantum Materials Database"}, "values": {"sites": {"Ca": {"Vzz_1e21_V_per_m2": 1.45, "asymmetry": 0.23, "isotope": "43Ca", "quadrupole_coupling_size_MHz": 1.43, "highest_NQR_line_MHz": 0.305}, "Rh": {"Vzz_1e21_V_per_m2": -2.76, "asymmetry": 0.96}, "In": {"Vzz_1e21_V_per_m2": -6.37, "asymmetry": 0.31, "Vzz_axis": "at 29° to its shortest bond (to Rh)", "isotope": "115In", "quadrupole_coupling_size_MHz": 119, "highest_NQR_line_MHz": 19.7}}}, "ground_state": {"method": "r²SCAN", "program": "dft", "energy_above_hull_meV_per_atom": 0, "magnetic_order": "none"}, "notes_on_the_results": {"notes": ["By Löwdin's projections, In's p orbital along the axis of Vzz holds 0.78 electrons, and the two across it 0.70 each on average. These counts move charge from anions to cations, so they compare only between sites with like neighbours, and to about 0.03 electron. In our tests an imbalance of under 0.2 electron followed the gradient poorly.", "At Ca and Rh, a coarser mesh of k-points may change the gradient by up to a quarter, or by 0.04 × 10²¹ V/m² where it is small.", "Where the asymmetry is near 1, Vzz's sign and axis say little.", "The remaining notes are on the crystal's structure and ground state.", "The crystal's relaxation moved far from the starting structure."]}, "run_times": {"this_property": ["r²SCAN single point with electric field gradients, 2 runs (12 atoms): 10 s (360 k-points) and 18 s (756 k-points) on 16 vCPUs (AMD EPYC).", "r²SCAN single point (12 atoms, 360 k-points): 14 s on 16 vCPUs (AMD EPYC).", "Together these used 11 vCPU-minutes."]}}